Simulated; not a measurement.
{"formula": "Ca3YPd4", "space_group": "P4/mmm", "property": "relaxed structure and formation energy", "method": {"name": "r²SCAN", "program": "dft", "known_error": "On alloys and other crystals with few anions or none in our tests, it missed measured formation enthalpies by 0.05 eV per atom and volumes by 1.5% on average. Its competing phases and elements may have used one too. Put on one zero, their energies agreed within 0.13 meV per atom in nine of ten, but about one magnetic run in fifty ended in another state."}, "notes": ["A learned potential took the relaxation's first steps, and DFT finished it. No distortion of lower symmetry was looked for, except any that an order of spins or orbitals brings, so the crystal may be unstable against one.", "The hull is built from a list of measured and predicted phases of these elements, in the same method. Most of those were relaxed by a learned potential and then loosely by DFT, which in a few left the potential's cell as it was.", "In our tests the cohesive energies of 22 transition metals missed by 0.4 eV per atom on average, and a compound carries its elements' errors in proportion.", "The states at the Fermi level are averaged over about 0.1 eV.", "A label such as Ca1 counts that element's sites, in the structure's order.", "Our list of phases has no other structure of this formula, so none was compared."], "values": {"formation_energy_eV_per_atom": -0.736, "energy_above_hull_meV_per_atom": 2, "cohesive_energy_eV_per_atom": 4.08, "band_gap_eV": 0.0, "states_at_fermi_level_per_eV_per_atom": 0.33, "unenhanced_sommerfeld_coefficient_mJ_per_K2_per_mol_of_atoms": 0.78, "density_g_per_cm3": 6.1, "volume_Å3_per_atom": 21.61, "magnetic_order": "none", "dimensions_of_bonding": 3, "is_polar": false, "nearest_neighbours_Å": {"Y–Pd": 2.96, "Ca–Pd": 3.03}, "neighbours": {"Ca1": "8 Pd at 3.04 Å and 6 Ca at 3.50 Å", "Ca2": "8 Pd (4 at 3.03 and 4 at 3.14 Å), 5 Ca at 3.50 Å and 1 Y at 3.54 Å", "Y": "8 Pd at 2.96 Å, 4 Y at 3.50 Å and 2 Ca at 3.54 Å", "Pd1": "8 Ca (4 at 3.03 and 4 at 3.04 Å) and 5 Pd (4 at 3.50 and 1 at 3.52 Å)", "Pd2": "4 Y at 2.96 Å, 4 Ca at 3.14 Å and 5 Pd (1 at 3.25 and 4 at 3.50 Å)"}, "lowest_mixture_of_other_formulas": [{"formula": "Ca2YPd3", "space_group": "Cmmm", "share_of_atoms": 0.75, "formation_energy_eV_per_atom": -0.76, "structure_is_from": "Alexandria"}, {"formula": "CaPd", "space_group": "Cmcm", "share_of_atoms": 0.25, "formation_energy_eV_per_atom": -0.67, "structure_is_by_analogy": true}], "energy_above_that_mixture_meV_per_atom": 2}, "structure": {"cell": {"a": 3.504, "c": 14.085}, "sites": [["Ca", "1a", 0, 0, 0], ["Ca", "2g", 0, 0, 0.2484], ["Y", "1b", 0, 0, 0.5], ["Pd", "2h", 0.5, 0.5, 0.1248], ["Pd", "2h", 0.5, 0.5, 0.3848]], "relaxed_in": "r²SCAN", "before_relaxation": {"source": "a calculated one from the Alexandria database", "space_group": "P4/mmm", "cell": {"a": 3.528, "c": 14.176}, "sites": [["Ca", "1a", 0, 0, 0], ["Ca", "2g", 0, 0, 0.2482], ["Y", "1b", 0, 0, 0.5], ["Pd", "2h", 0.5, 0.5, 0.125], ["Pd", "2h", 0.5, 0.5, 0.384]]}}, "notes_on_the_results": {"notes": ["The formation energy is relative to fcc Ca, hcp Y (ferromagnetic in r²SCAN, unlike the real metal; the moments lower it by about 40 meV per atom) and fcc Pd (ferromagnetic in r²SCAN, unlike the real metal; the moments lower it by about 10 meV per atom).", "The relaxed crystal is itself among the listed phases, one from Alexandria.", "No lower state came from starting with parallel spins."]}, "run_times": {"relaxation_and_ground_state": ["The learned potential PET-MAD, first guess at the structure, which DFT may not use (8 atoms): 27 s on 4 vCPUs (AMD EPYC).", "r²SCAN single point, 5 runs (8 atoms): from 7 s (196 k-points, light settings) to 25 s (512 k-points) on 4 vCPUs (AMD EPYC), summing to 77 s.", "r²SCAN relaxation (8 atoms, 256 k-points, 4 steps): 21 s on 4 vCPUs (AMD EPYC).", "r²SCAN single point with band energies (8 atoms, 256 k-points, bands at 141 k-points): 44 s on 4 vCPUs (AMD EPYC).", "Together these used 11 vCPU-minutes."]}}